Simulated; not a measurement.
{"formula": "La2Rh3ZnGa4", "space_group": "P-4m2", "property": "Bader charges", "method": {"name": "r²SCAN, with Bader's analysis of the density", "program": "our DFT code", "known_error": "In our tests on over 100 crystals, our DFT code's and VASP's mean charges of an element differed by 0.01 e in the median, and by about 0.3 e at most, in perchlorates, where our DFT code's match a calculation with all the electrons."}, "notes": ["Sites are numbered by element in the order of the structure's list, and are given only where an element's atoms differ by 0.05 e or more.", "A Bader charge is not an oxidation state: in a salt it's usually smaller, and in an alloy it also counts how the atoms share the space.", "Our own script averages the atoms' charges, and gives any maximum of the density on a bond between two like atoms of a non-metal or metalloid to those atoms.", "Electrons between the atoms, as in an electride, count as an atom's unless the density has a maximum there."], "values": {"mean_charges_e": {"La": 1.58, "Rh": -1.1, "Zn": -0.12, "Ga": 0.06}, "charges_of_unlike_sites_e": {"Rh1": -0.95, "Rh2": -1.17, "Ga1": 0.23, "Ga2": 0.23, "Ga3": -0.11}, "mean_basin_volumes_Å3": {"La": 21.6, "Rh": 22.2, "Zn": 16.1, "Ga": 16.1}}, "structure": {"cell": {"a": 4.287, "c": 10.361}, "sites": [["La", "2g", 0, 0.5, 0.2496], ["Rh", "1a", 0, 0, 0], ["Rh", "2g", 0, 0.5, 0.6271], ["Zn", "1b", 0.5, 0.5, 0], ["Ga", "1c", 0.5, 0.5, 0.5], ["Ga", "1d", 0, 0, 0.5], ["Ga", "2g", 0, 0.5, 0.8705]], "relaxed_in": "r²SCAN", "starting_structure": "a calculated one from the Alexandria database"}, "ground_state": {"method": "r²SCAN", "program": "our DFT code", "energy_above_hull_meV_per_atom": 67, "magnetic_order": "none"}, "run_times": {"this_property": ["Our DFT code, r²SCAN single point with Bader charges (10 atoms, 486 k-points): 51 s on 4 vCPUs (AMD EPYC)."]}}